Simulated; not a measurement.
{"material": "amorphous SiO₂/largely crystalline HfO₂ with an oxide layer of 50% Gd and 50% Tm", "family": "dipole layers between amorphous silica and largely crystalline hafnia", "design": {"dopant": "Tm", "codopant": "Gd", "share": 50}, "added_cations_1e14_per_cm2": {"Gd": 3.63, "Tm": 3.63}, "method": "Learned potentials made this structure. NEP89 quenched the two films, and PET-MAD relaxed them, and then, with every mass set to 25 u, melted the middle of the stack at 5000 K, held it at 3200 K for 4.5 ps, cooled it to 1400 K in 9 ps and then to 100 K, and relaxed it. r²SCAN in VASP at 420 eV (PAW, Γ point, dipole correction) then relaxed it for up to 12 steps, towards 0.12 eV/Å. Atoms tagged 0 stayed where the potentials put them, and those tagged 2 moved as one body. A threshold shift is the vacuum step of a blank, which is the same stack with a layer of HfO₂, less this stack's. The learned potential is poor for open 4f shells, so it melted Y in place of Gd, and only the DFT relaxation tells the two apart. There Gd is trivalent, with its 4f electrons held in the core, so their levels are left out of the gap. The learned potential is poor for open 4f shells, so it melted Lu in place of Tm, and only the DFT relaxation tells the two apart. There Tm is trivalent, with its 4f electrons held in the core, so their levels are left out of the gap. Our DFT code has no PAW file of Eu, Gd or Yb with 4f in the core, so VASP calculated these cells. The undoped ones are our DFT code's.", "check_against_measurements": "This method missed its check: for six elements, differences between mean shifts were 0.32 V off, where 0.25 was allowed and predicting no change gives 0.44. That supports a large change's direction, and not its size. The other quantities are unchecked. Measured with Gd alone, in other stacks: about −0.35 V from a cap of unknown dose, though +0.11 V without the gate's silicon overlayer (Caraveo-Frescas et al., Applied Physics Letters, 2012). No measured shift was compared for Tm.", "limits": "There is no silicon channel, gate metal or fixed charge, and the layer was put at the interface by hand. The potentials have no explicit long-range electrostatics. PET-MAD's energies favour large dipoles more than r²SCAN's do, so it probably exaggerates differences between layers. The slab's free faces can set its gap. The melt's height is fixed by an assumed volume for each oxide, which the added thickness mostly repeats.", "note": "This is one small glass. Its step scatters from glass to glass by 0.6 to 1.2 V, depending on the layer, so only the mean of many is a prediction. A state's shares are of its weight inside VASP's PAW spheres, and another division would give other shares.", "caution": "Some of these results are doubtful; see the notes after them.", "zero_of_the_shifts": "The blank only adds HfO₂ to HfO₂, which should shift nothing, yet its vacuum step lies 0.26 ± 0.05 V from that of the stack with no layer, for an unknown cause. So the zero of these shifts is unsure by about that much, and those from the blank were mostly more negative than the measured ones.", "threshold_shift_of_all_cells_V": {"mean": -0.281, "standard_error": 0.082, "cells": 128, "mean_from_the_stack_with_no_layer": -0.016}, "r2SCAN": {"vacuum_step_hafnia_less_silica_eV": -2.929, "slab_gap_eV": 3.12, "highest_filled_state_shares": {"O": 0.96, "Si": 0.01, "Hf": 0.0, "Tm": 0.0, "Gd": 0.03}, "lowest_empty_state_shares": {"O": 0.14, "Si": 0.0, "Hf": 0.85, "Tm": 0.0, "Gd": 0.0}, "threshold_shift_V": 1.252, "largest_force_left_eV_per_angstrom": 0.626, "dopants": {"Gd": {"effective_coordination_number": 4.44, "oxygen_bond_angstrom": 2.213, "share_of_its_oxygens_on_Si": 0.5, "share_of_its_oxygens_on_Hf": 0.38}, "Tm": {"effective_coordination_number": 5.26, "oxygen_bond_angstrom": 2.199, "share_of_its_oxygens_on_Si": 0.3, "share_of_its_oxygens_on_Hf": 0.65}}, "Si_O_Si_bridges": 42, "oxygens_on_one_Si": 12, "O_O_bonds": 0}, "structure_from_the_learned_potentials": {"cell_angstrom": [10.5, 10.5, 29.0], "elements": "O O O O Si O O Si Si Si O O Si O O O O Si Si O O O O O Si Si O Si O O O O O Si Si Si O Si Si Si Si O O O O O O Si O O O O O O O O O O Si Si Si O O Si O O Si O O O Si O O O Hf O O Hf O O O Hf O O Hf O Hf Hf O O O O Hf Hf Hf O O O Hf Hf O O O O O O O Hf Hf Hf Hf O O Hf Hf O O O O Hf O O Hf Hf O Hf O Hf O O O Hf O O O O O O Hf O O O O O O Tm Gd O Gd O O Tm O O O Tm Tm Gd O O O O O Gd", "tags": "01001011111001110110111010011010100000000111001001101010000100000110111021211212122221222112111221122222221111111222111112112112121212122222121111111111111111111111", "positions_angstrom": [[6.782, 2.084, 7.375], [10.177, 6.627, 10.189], [2.41, 1.189, 8.172], [6.141, 0.869, 5.135], [2.535, 6.664, 13.478], [6.708, 7.78, 6.403], [8.013, 8.168, 10.751], [9.363, 2.469, 10.961], [9.805, 5.1, 9.574], [7.062, 8.451, 12.068], [8.848, 4.945, 13.984], [4.824, 8.987, 5.256], [7.979, 6.825, 6.822], [5.167, 2.495, 11.89], [4.708, 6.015, 9.931], [7.936, 3.04, 11.259], [10.348, 5.186, 8.057], [2.428, 0.454, 9.655], [8.64, 7.104, 9.72], [9.706, 1.882, 7.777], [0.553, 3.592, 14.821], [7.103, 9.901, 12.73], [8.178, 5.506, 9.722], [5.014, 4.557, 7.572], [4.826, 2.094, 10.396], [10.426, 5.354, 6.442], [1.465, 5.712, 5.99], [9.809, 4.538, 15.202], [2.14, 9.405, 9.213], [2.702, 5.34, 8.267], [10.219, 3.704, 10.234], [10.083, 3.88, 5.885], [10.111, 2.044, 12.33], [9.359, 0.531, 8.612], [7.016, 2.098, 5.762], [4.957, 0.007, 5.863], [5.346, 5.989, 5.313], [6.513, 0.741, 8.232], [1.21, 9.049, 7.895], [5.143, 7.518, 5.923], [9.977, 2.309, 6.231], [5.57, 7.935, 11.636], [1.408, 0.896, 10.845], [10.149, 5.996, 15.915], [9.336, 6.486, 5.946], [7.905, 10.429, 8.25], [3.833, 0.807, 10.305], [2.366, 6.455, 7.14], [0.948, 1.643, 5.896], [7.566, 7.48, 13.326], [6.105, 1.384, 9.642], [7.331, 5.355, 7.011], [3.59, 7.256, 14.622], [8.602, 1.874, 5.422], [4.159, 3.438, 9.653], [1.222, 7.476, 7.686], [6.362, 3.542, 5.362], [3.753, 7.246, 6.786], [2.174, 0.802, 6.576], [4.743, 6.531, 11.476], [5.979, 4.816, 6.292], [10.334, 9.829, 8.171], [5.356, 10.391, 7.461], [4.13, 4.898, 8.888], [1.809, 9.721, 6.548], [3.245, 6.817, 12.015], [2.064, 3.551, 14.146], [3.577, 0.885, 5.756], [9.338, 1.078, 10.106], [5.489, 5.533, 12.541], [1.101, 1.381, 12.385], [8.545, 7.534, 8.141], [7.643, 5.53, 22.038], [9.225, 4.096, 19.44], [2.391, 6.649, 22.335], [2.397, 6.868, 20.205], [3.976, 4.32, 18.108], [9.393, 1.397, 22.336], [9.413, 9.327, 20.159], [7.641, 8.056, 21.846], [8.981, 0.897, 15.84], [4.141, 4.065, 23.435], [4.133, 2.808, 21.852], [5.891, 8.021, 23.798], [2.391, 1.4, 22.336], [5.847, 8.529, 15.637], [5.893, 6.647, 22.33], [4.14, 9.314, 23.433], [2.394, 5.215, 23.865], [0.622, 1.51, 18.251], [9.342, 8.836, 15.093], [0.638, 8.055, 21.849], [7.818, 7.935, 19.685], [2.351, 0.352, 18.351], [4.093, 2.988, 19.744], [5.894, 5.213, 23.859], [0.639, 2.806, 21.854], [4.421, 9.505, 18.37], [7.75, 2.387, 16.323], [5.892, 1.398, 22.335], [9.392, 2.77, 23.807], [2.389, 8.022, 23.804], [5.891, 10.462, 23.861], [2.392, 10.464, 23.863], [4.141, 0.283, 22.043], [7.641, 2.806, 21.851], [0.85, 4.297, 18.092], [9.671, 5.543, 17.97], [7.473, 3.09, 19.714], [0.608, 2.96, 19.687], [3.993, 8.14, 19.747], [6.627, 3.618, 17.785], [6.129, 1.05, 16.29], [0.641, 9.311, 23.434], [7.642, 9.31, 23.432], [9.392, 10.46, 23.863], [3.931, 6.921, 18.069], [2.321, 9.395, 19.798], [5.871, 7.225, 20.02], [9.364, 0.244, 18.732], [9.49, 6.796, 20.073], [7.642, 0.281, 22.045], [2.366, 5.502, 18.625], [5.8, 5.52, 18.174], [9.391, 8.019, 23.801], [0.6, 8.235, 19.679], [7.714, 6.411, 18.198], [7.643, 4.064, 23.431], [5.83, 4.342, 19.984], [9.39, 5.213, 23.861], [6.589, 3.155, 14.897], [0.642, 4.062, 23.438], [2.396, 1.65, 20.166], [5.89, 2.773, 23.803], [5.49, 5.398, 16.225], [0.642, 0.279, 22.043], [0.644, 5.528, 22.045], [2.39, 2.772, 23.808], [9.394, 6.647, 22.332], [4.133, 8.058, 21.849], [9.464, 1.629, 20.256], [4.141, 5.532, 22.044], [5.851, 1.673, 20.154], [0.783, 6.828, 18.201], [2.473, 10.068, 16.493], [9.633, 7.086, 14.02], [7.427, 9.852, 14.859], [9.081, 3.929, 16.557], [6.673, 3.647, 12.734], [0.359, 9.54, 18.052], [7.568, 9.502, 18.47], [4.8, 3.112, 16.257], [2.368, 4.164, 20.109], [7.886, 1.619, 18.303], [1.12, 7.38, 13.569], [5.934, 0.47, 18.277], [3.897, 8.482, 16.358], [5.787, 6.629, 14.498], [2.068, 2.621, 12.826], [2.444, 5.071, 13.769], [1.099, 0.26, 13.529], [3.991, 1.696, 18.112], [3.076, 2.989, 15.247], [0.411, 10.263, 15.426]]}, "structure_after_r2SCAN": {"cell_angstrom": [10.5, 10.5, 29.0], "elements": "O O O O Si O O Si Si Si O O Si O O O O Si Si O O O O O Si Si O Si O O O O O Si Si Si O Si Si Si Si O O O O O O Si O O O O O O O O O O Si Si Si O O Si O O Si O O O Si O O O Hf O O Hf O O O Hf O O Hf O Hf Hf O O O O Hf Hf Hf O O O Hf Hf O O O O O O O Hf Hf Hf Hf O O Hf Hf O O O O Hf O O Hf Hf O Hf O Hf O O O Hf O O O O O O Hf O O O O O O Tm Gd O Gd O O Tm O O O Tm Tm Gd O O O O O Gd", "tags": "01001011111001110110111010011010100000000111001001101010000100000110111021211212122221222112111221122222221111111222111112112112121212122222121111111111111111111111", "positions_angstrom": [[6.782, 2.084, 7.375], [10.264, 6.616, 10.207], [2.41, 1.189, 8.172], [6.141, 0.869, 5.135], [2.594, 6.854, 13.363], [6.708, 7.78, 6.403], [8.229, 8.29, 10.692], [9.382, 2.462, 10.907], [9.848, 5.092, 9.578], [7.168, 8.51, 11.92], [8.91, 4.91, 13.748], [4.824, 8.987, 5.256], [7.979, 6.825, 6.822], [5.169, 2.441, 11.916], [4.671, 6.09, 9.849], [7.937, 3.042, 11.088], [10.348, 5.186, 8.057], [2.426, 0.454, 9.636], [8.742, 7.14, 9.7], [9.706, 1.882, 7.777], [0.668, 3.593, 14.655], [7.162, 9.924, 12.666], [8.236, 5.553, 9.776], [5.014, 4.557, 7.572], [4.822, 2.084, 10.403], [10.426, 5.354, 6.442], [1.465, 5.712, 5.99], [9.863, 4.476, 14.974], [2.141, 9.4, 9.217], [2.702, 5.34, 8.267], [10.27, 3.694, 10.222], [10.083, 3.88, 5.885], [10.109, 2.092, 12.306], [9.359, 0.531, 8.612], [7.016, 2.098, 5.762], [4.957, 0.007, 5.863], [5.346, 5.989, 5.313], [6.513, 0.741, 8.232], [1.21, 9.049, 7.895], [5.143, 7.518, 5.923], [9.977, 2.309, 6.231], [5.72, 7.994, 11.379], [1.37, 0.951, 10.764], [10.191, 5.922, 15.697], [9.336, 6.486, 5.946], [7.905, 10.429, 8.25], [3.809, 0.816, 10.328], [2.366, 6.455, 7.14], [0.948, 1.643, 5.896], [7.666, 7.462, 13.121], [6.085, 1.37, 9.642], [7.331, 5.355, 7.011], [3.775, 7.008, 14.504], [8.602, 1.874, 5.422], [4.188, 3.463, 9.696], [1.222, 7.476, 7.686], [6.362, 3.542, 5.362], [3.753, 7.246, 6.786], [2.174, 0.802, 6.576], [4.752, 6.68, 11.345], [5.979, 4.816, 6.292], [10.334, 9.829, 8.171], [5.356, 10.391, 7.461], [4.13, 4.898, 8.888], [1.809, 9.721, 6.548], [3.298, 7.143, 11.923], [2.111, 3.76, 13.844], [3.577, 0.885, 5.756], [9.347, 1.044, 10.116], [5.426, 5.604, 12.386], [1.124, 1.464, 12.291], [8.545, 7.534, 8.141], [7.806, 5.286, 21.726], [9.368, 3.864, 19.166], [2.554, 6.405, 22.022], [2.562, 6.606, 19.92], [4.155, 4.118, 17.849], [9.556, 1.153, 22.023], [9.563, 9.102, 19.723], [7.804, 7.812, 21.533], [9.242, 0.532, 16.094], [4.304, 3.821, 23.122], [4.296, 2.565, 21.539], [6.054, 7.778, 23.485], [2.554, 1.156, 22.024], [5.982, 8.348, 15.52], [6.056, 6.404, 22.017], [4.304, 9.07, 23.12], [2.557, 4.971, 23.552], [0.837, 1.333, 17.973], [9.397, 8.584, 14.891], [0.801, 7.811, 21.536], [7.978, 7.747, 19.362], [2.506, 0.127, 18.107], [4.242, 2.759, 19.444], [6.058, 4.969, 23.546], [0.802, 2.562, 21.541], [4.55, 9.309, 18.176], [7.959, 2.178, 16.161], [6.055, 1.154, 22.022], [9.555, 2.526, 23.494], [2.552, 7.778, 23.492], [6.054, 10.218, 23.549], [2.556, 10.22, 23.55], [4.304, 0.039, 21.73], [7.804, 2.562, 21.538], [0.971, 4.107, 17.828], [9.827, 5.369, 17.732], [7.62, 2.887, 19.461], [0.734, 2.736, 19.389], [4.129, 7.895, 19.478], [6.787, 3.392, 17.527], [6.34, 0.877, 16.03], [0.804, 9.067, 23.121], [7.805, 9.066, 23.119], [9.555, 10.216, 23.55], [4.095, 6.694, 17.816], [2.466, 9.145, 19.547], [6.028, 7.0, 19.733], [9.525, 0.068, 18.256], [9.647, 6.576, 19.771], [7.805, 0.037, 21.732], [2.519, 5.264, 18.332], [5.969, 5.313, 17.952], [9.554, 7.775, 23.488], [0.748, 8.037, 19.37], [7.867, 6.214, 17.934], [7.806, 3.82, 23.118], [5.985, 4.127, 19.72], [9.554, 4.969, 23.548], [6.853, 2.963, 14.696], [0.805, 3.818, 23.125], [2.592, 1.398, 19.89], [6.054, 2.529, 23.49], [5.721, 5.175, 16.021], [0.805, 0.035, 21.731], [0.807, 5.284, 21.732], [2.553, 2.529, 23.495], [9.557, 6.403, 22.019], [4.296, 7.814, 21.536], [9.656, 1.359, 19.93], [4.304, 5.288, 21.731], [5.979, 1.452, 19.883], [0.959, 6.628, 17.919], [2.715, 9.924, 16.261], [9.786, 6.995, 13.66], [7.53, 9.674, 14.783], [9.184, 3.798, 16.311], [6.707, 3.683, 12.573], [0.62, 9.353, 17.742], [7.691, 9.282, 18.122], [4.974, 2.981, 15.963], [2.515, 3.908, 19.794], [7.975, 1.425, 18.114], [1.34, 7.817, 13.795], [6.068, 0.262, 18.009], [4.03, 8.282, 16.187], [6.008, 6.49, 14.344], [2.115, 2.724, 12.618], [2.043, 5.309, 13.293], [1.184, 0.351, 13.422], [4.136, 1.51, 17.798], [3.359, 3.489, 14.829], [0.678, 9.806, 15.176]]}, "notes_on_the_results": {"known_limit": "Where our DFT code holds a lanthanide's 4f shell in the core, it uses pslibrary's PAW files with an added f projector. That projector was set by agreement with VASP, so a repeat in VASP isn't wholly independent. "}, "run_times": ["melt and quench of 2 cells with the learned potential PET-MAD, 64 runs (164 atoms): 3,252 to 5,712 s each on 4 vCPUs (AMD EPYC, Intel Xeon).", "r²SCAN relaxation in VASP, 128 runs (164 atoms): 1,380 to 11,804 s each on 16 vCPUs (AMD EPYC, Intel Xeon).", "HSE06 single point in VASP, 4 runs (164 atoms): 1,364 to 2,276 s each on 16 vCPUs (AMD EPYC)."]}